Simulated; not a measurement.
{"formula": "RbZn(HSeO3)2Cl", "space_group": "P2/c", "property": "Seebeck coefficient against doping and temperature", "of": {"carriers": "electrons"}, "method": {"name": "Boltzmann equation at a constant relaxation time, on r²SCAN's bands with spin–orbit coupling", "program": "The DFT code and BoltzTraP2 26.3.1", "known_error": "In our only tests with gaps over 1 eV in r²SCAN, on three oxides and TiCoSb, whose gaps reach 2.2 eV, it fell short of all 14 measured coefficients, typically by a third. Our checks add no k-points between the lines that a note describes, so a value can occasionally be off by several times what they show, above all where many bands cross near an edge, as in a supercell."}, "notes": ["Each mass is that of one parabolic band with as many electrons and the same conductivity or Seebeck coefficient.", "The values without an axis are for grains of all orientations side by side. In so low a symmetry the axes are the conductivity's principal ones, which are found anew at each doping and temperature.", "While one sign of carrier conducts, the coefficient depends on how the relaxation time changes with energy, and not on its length. The second set of values has scattering in proportion to the density of states, which in doped crystals missed measurements by more, nearly always falling short, and sometimes had the wrong sign.", "The highest power factor is sought among the dopings of 10¹⁷ to 10²¹ per cm³ that give the coefficient the carriers' own sign, and leave the Fermi level within 0.5 eV of the gap.", "Doping only moves the Fermi level in the static crystal's bands, which is crude at 10²¹ per cm³. Phonon drag and polarons are left out, and whether the crystal can be so doped or so heated isn't calculated.", "The remaining notes are on the crystal's structure and ground state.", "The gap in r²SCAN is typically 20 to 30% too narrow, by our tests."], "values": {"net_doping_per_cm3": [1e+18, 1e+19, 1e+20, 1e+21], "seebeck_coefficient_microvolt_per_K": {"300 K": [-532, -336, -153, -51], "600 K": [-639, -442, -251, -111], "900 K": [-714, -516, -322, -154]}, "seebeck_coefficient_with_scattering_by_density_of_states_microvolt_per_K": {"300 K": [-477, -281, -101, 42], "600 K": [-566, -368, -174, -10], "900 K": [-629, -431, -235, -62]}, "seebeck_coefficient_by_axis_microvolt_per_K": {"best conducting": {"300 K": [-539, -343, -161, -66], "600 K": [-653, -456, -265, -122], "900 K": [-724, -526, -331, -158]}, "second": {"300 K": [-521, -324, -138, -33], "600 K": [-622, -425, -234, -85], "900 K": [-711, -513, -320, -168]}, "third": {"300 K": [-534, -337, -155, -31], "600 K": [-631, -434, -241, -112], "900 K": [-697, -498, -303, -130]}}, "conductivity_over_relaxation_time_1e18_per_ohm_m_s": {"300 K": [0.019, 0.19, 1.7, 8.4], "600 K": [0.013, 0.13, 1.2, 7.5], "900 K": [0.0087, 0.087, 0.84, 6.3]}, "conductivity_over_relaxation_time_by_axis_1e18_per_ohm_m_s": {"best conducting": {"300 K": [0.025, 0.25, 2.4, 14], "600 K": [0.019, 0.18, 1.8, 12], "900 K": [0.013, 0.13, 1.3, 10]}, "second": {"300 K": [0.017, 0.17, 1.5, 6.4], "600 K": [0.01, 0.1, 0.91, 5.2], "900 K": [0.0066, 0.065, 0.62, 4.5]}, "third": {"300 K": [0.014, 0.14, 1.3, 4.9], "600 K": [0.0098, 0.097, 0.9, 4.9], "900 K": [0.0062, 0.062, 0.59, 4.1]}}, "fermi_level_above_the_conduction_band_bottom_eV": {"300 K": [-0.1, -0.04, 0.04, 0.18], "600 K": [-0.26, -0.14, -0.02, 0.15], "900 K": [-0.46, -0.29, -0.1, 0.1]}, "conductivity_mass_in_electron_masses": {"300 K": [1.5, 1.5, 1.6, 3.3], "600 K": [2.2, 2.2, 2.4, 3.8], "900 K": [3.2, 3.2, 3.4, 4.4]}, "seebeck_mass_in_electron_masses": {"300 K": [1.4, 1.4, 1.4, 1.7], "600 K": [1.6, 1.6, 1.6, 2.0], "900 K": [1.8, 1.8, 1.9, 2.1]}, "highest_power_factor_over_relaxation_time_1e10_W_per_m_K2_s": {"300 K": 4.1, "600 K": 9.5, "900 K": 15}, "doping_at_that_power_factor_per_cm3": {"300 K": 1e+20, "600 K": 5e+20, "900 K": 9e+20}, "seebeck_coefficient_at_that_power_factor_microvolt_per_K": {"300 K": -153, "600 K": -146, "900 K": -159}, "gap_of_these_bands_eV": 4.92}, "structure": {"cell": {"a": 6.426, "b": 6.157, "c": 10.733, "beta": 103.28}, "sites": [["Rb", "2e", 0, 0.1628, 0.25], ["Zn", "2f", 0.5, 0.5605, 0.25], ["H", "4g", 0.0687, 0.341, 0.589], ["Se", "4g", 0.2954, 0.311, 0.9886], ["Cl", "2f", 0.5, 0.9338, 0.25], ["O", "4g", 0.0326, 0.2155, 0.926], ["O", "4g", 0.2463, 0.4523, 0.1157], ["O", "4g", 0.3135, 0.491, 0.3835]], "relaxed_in": "r²SCAN", "starting_structure": "a measured one from the Crystallography Open Database"}, "ground_state": {"method": "r²SCAN", "program": "dft", "energy_above_hull_meV_per_atom": 0, "magnetic_order": "none"}, "notes_on_the_results": {"notes": ["The bands have a gap of 4.92 eV, against a gap of 4.93 eV without spin–orbit coupling.", "Within 0.3 eV of their bottom, the conduction bands have minima at Γ (one valley) and at a point near k = (0.2, 0, −0.03) (2 valleys, 0.21 eV higher). Here k is in the reciprocal axes of the conventional cell. Valleys with a barrier of under 15 meV between them count as one. Where two bands cross, the interpolation can make the crossing look like a valley.", "The sums count the calculated bands' states within 1.2 eV of the band edges, with BoltzTraP2's limit on the Fermi function's argument (fd._FD_XMAX) set to 60. For the second set, our script finds the mean squared velocity at each energy in bins of 0.005 meV, on up to eight randomly shifted k-meshes.", "BoltzTraP2 interpolated the bands from 306 k-points that symmetry leaves distinct, and misses further points near the edges by about 1 meV. The crystal's lattice planes lie up to 10.4 Å apart, so each k-point near a band edge was put on a line of 12 across the zone, at right angles to those planes. As a check, the sums were repeated with lines of half as many, and with a Fourier series that is smoother from one line to the next, each time with other random shifts. That changes the given tables of Seebeck coefficients and conductivities by 4% or less, with a coefficient's size taken as at least 86 μV/K and at most 500."]}, "run_times": {"this_property": ["r²SCAN+SOC single point with band energies, 2 runs (26 atoms, 24 k-points): 19 s (bands at 32 k-points) and 52 s (bands at 110 k-points) on 16 vCPUs (AMD EPYC).", "r²SCAN+SOC single point with band energies, 2 runs (26 atoms, 24 k-points, bands at 105 k-points): 2.9 to 4.5 min each on 16 vCPUs (Intel Xeon).", "BoltzTraP2, band interpolation and Boltzmann transport, 3 runs (26 atoms, 24 bands): from 17 s to 23 s (both of those: 306 irreducible k-points) on 4 vCPUs (AMD EPYC), summing to 62 s.", "BoltzTraP2, band interpolation and search for valleys (26 atoms, 24 bands, 102 irreducible k-points): 2 s on 4 vCPUs (Intel Xeon).", "Together these used 2.3 vCPU-hours."]}}